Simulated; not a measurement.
{"formula": "Cu2MgSiSe4", "space_group": "Pmn2_1", "property": "point defect", "of": {"defect": "Gd on Cu's site"}, "method": {"name": "HSE06 supercell at one k-point, with the atoms relaxed from where r²SCAN left them after a search in PBEsol, and corrected for its size, with r²SCAN's changes of energy in a larger supercell of 160 atoms, with the 4f electrons of Gd held in the core, as many as Gd³⁺ has", "program": "VASP 6.6.1, with our DFT code for the band gap and the permittivities, and pydefect 0.10.1 for the correction", "known_error": "This sort of defect wasn't checked systematically, but donors' levels deeper than 0.1 eV were 0.3 eV from measured ones on average, and anion vacancies' 0.5 eV; any level at which the 4f shell of Gd gains or loses an electron is missing, and so is any charge that needs one; those tests had no larger supercell and no relaxation in the hybrid."}, "notes": ["Charges from +2 to −4 were calculated, in a supercell of 64 atoms whose images lie 12.3 Å apart. There, at one mean-value k-point, away from Γ, VASP relaxed 41 defect structures with PBEsol, and then, with r²SCAN, the best at each charge that the defect held. A relaxation stops, often at its first step in the second functional, once it is predicted to gain under 4 meV more in the first or 8 meV in the second, and that gain is counted. One that runs out of steps may have up to 50 meV left. The size correction (after Kumagai and Oba) uses a static permittivity of 8.8 to 9.3 by axis.", "Only the nearest neighbours are listed, so longer bonds may be left out.", "The remaining notes are on the crystal's structure and ground state.", "r²SCAN puts Cu's and Ag's filled d levels too high, so such a compound's gap is typically 0.6 to 1.1 eV too narrow, and can close."], "caution": "Some of these results are doubtful; see the notes after them.", "structure": {"cell": {"a": 7.955, "b": 6.782, "c": 6.514}, "sites": [["Cu", "4b", 0.2474, 0.177, 0], ["Mg", "2a", 0, 0.3461, 0.4889], ["Si", "2a", 0, 0.6764, 0.9913], ["Se", "2a", 0, 0.3533, 0.8868], ["Se", "2a", 0, 0.6967, 0.344], ["Se", "4b", 0.2315, 0.8409, 0.8678]], "relaxed_in": "r²SCAN", "starting_structure": "a measured one from the Crystallography Open Database"}, "values": {"host_band_gap_eV": 2.18, "stable_charges": [2, 0, -2], "further_charges_may_be_stable": true, "transition_levels": [{"charges": "+2/0", "above_valence_band_eV": 1.32, "below_conduction_band_eV": 0.86}, {"charges": "0/-2", "above_valence_band_eV": 1.93, "below_conduction_band_eV": 0.25}]}, "ground_state": {"method": "r²SCAN", "program": "our DFT code", "energy_above_hull_meV_per_atom": 14, "magnetic_order": "none"}, "notes_on_the_results": {"notes": ["VASP then relaxed the perfect cell and eight of the defect's structures in HSE06, on the same lattice. The perfect cell's atoms moved by up to 0.02 Å, which gained 0.08 eV, and the defect's structures were given the same moves beforehand. The valence-band top is the perfect cell's highest level, moved by r²SCAN's step from its k-point to the true top. The gap of 2.18 eV is HSE06's by our DFT code on r²SCAN's structure, plus the 0.08 eV by which relaxing widened it at the cell's k-point.", "With r²SCAN, VASP also relaxed the states that are stable or nearly so in a larger supercell, of 160 atoms whose images lie 15.9 Å apart, and corrected them likewise. That changed their energies by +0.01 eV at +2, −0.01 eV at +1, +0.04 eV at 0, +0.15 eV at −1 and +0.20 eV at −2. HSE06 wasn't run in that cell, and its energies at those charges are given the same changes.", "As the Fermi level rises through the gap, the defect's charge goes from +2 to 0, then −2. (+2/0) lies 1.32 eV above the valence-band top and 0.86 eV below the conduction-band bottom. It takes more than one electron at once, but there the charge +1 lies 0.07 eV higher, so near that a negative U isn't shown. (0/−2) lies 1.93 eV above the valence-band top and 0.25 eV below the conduction-band bottom. It takes more than one electron at once (negative U), and there the charge −1 lies 0.37 eV higher.", "Counting from the valence-band top, the study from r²SCAN's energies, in HSE06's gap of 2.10 eV on r²SCAN's structure, has (+2/+1) at 1.28 eV; (+1/0) at 1.37 eV; (0/−2) at 1.89 eV. That study's energy at a charge of +1 isn't plain r²SCAN's, whose self-interaction tends to spread a carrier. The trapped electron's energy is taken from its orbital, as calculated in the same structure without that carrier. Not all of that study's levels are settled.", "At a charge of +2, it has 5 Se at 2.72 to 3.10 Å, where Cu had 4 Se at 2.42 to 2.45 Å, and lies 0.7 Å off the site. At a charge of 0, it has 4 Se at 2.58 to 2.89 Å and 1 Si at 2.92 Å, where Cu had 4 Se at 2.42 to 2.45 Å, and lies 0.7 Å off the site, and one Se atom has moved 1.1 Å away from the defect's site. At a charge of −2, it has 5 Se at 2.59 to 3.13 Å, 1 Si at 2.87 Å and 1 Cu at 3.15 Å, where Cu had 4 Se at 2.42 to 2.45 Å, and lies 1.0 Å off the site, and 2 Se atoms have moved 1.1 to 1.3 Å off their sites.", "The defect's own relaxation in HSE06 gained 0.01 eV at +2, 0.06 eV at +1, 0.02 eV at 0, 0.05 eV at −1, 0.03 eV at −2, 0.05 eV at −3 and 0.07 eV at −4. With self-interaction taken out, the study in r²SCAN traps an electron 0.82 eV from the conduction-band bottom, at a charge of +1. Methods can differ by half an eV or more on such a carrier, even on one structure.", "The following capture's numbers are only for information, and aren't settled, since one of its two states isn't counted as stable. At a charge of 0 the defect can capture a hole from the valence-band top, which frees 1.25 eV. The atoms then move, by 20.9 amu^½ Å in mass-weighted distance, and give 0.97 eV to phonons, so the emission peaks at 0.28 eV. Of that relaxation, 0.08 eV is the correction for the cell's size, mostly for the ions' polarisation beyond it. The motion and its forces are only those within the cell. By the forces that set off that motion, the phonons' mean energy is 20 meV, and so the Huang–Rhys factor is 47. That makes the band 0.33 eV wide at half its height in the cold, and 0.54 eV at 300 K. The two states' parabolas cross 0.02 eV up, which is the classical barrier to capture without light. Any error in HSE06's gap passes into these energies. This capture is at the level (+1/0), 1.25 eV above the valence-band top and 0.93 eV below the conduction-band bottom. That isn't among the levels above, since the state at a charge of +1 misses being stable by 0.07 eV where it comes nearest. In that state, with one unpaired electron and 63% of the atoms' spin on one Gd, it has 5 Se at 2.73 to 3.28 Å, where Cu had 4 Se at 2.42 to 2.45 Å, and lies 0.6 Å off the site.", "At a charge of −4 at least one starting structure didn't settle, or rearranged the whole cell, and is left out. The 4f electrons of Gd are held in the core, so any band edge, level or trapping that they would bring is left out. That near the conduction-band bottom, and at so high a charge, (0/−2) may not lie in the gap at all, given the error of the correction for the cell's size."]}, "run_times": {"this_property": ["Our DFT code, r²SCAN single point (16 atoms, 36 k-points): 23 s on 4 vCPUs (AMD EPYC).", "Our DFT code, HSE06 single point with band energies (16 atoms, 54 k-points, bands at 5 k-points): 5.0 min on 16 vCPUs (AMD EPYC).", "Our DFT code, r²SCAN single point with band energies (16 atoms, 54 k-points, bands at 4 k-points): 20 s on 4 vCPUs (AMD EPYC).", "Our DFT code, r²SCAN DFPT Γ-point phonons, permittivity and Born charges with their ground state (16 atoms, 72 k-points, further k-points of its own for the field's response): 10 min on 4 vCPUs (Intel Xeon 6975P-C).", "pydefect, finite-size charge corrections, 56 runs: 2 to 4 s each on 4 vCPUs, summing to 2.6 min.", "Its runs, timed or not, include those on the perfect crystal, and the semilocal search for the defect's structures."]}}